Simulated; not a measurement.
{"formula": "MgCdTe2", "space_group": "I-42d", "property": "core-level shift in X-ray photoemission", "of": {"line": "Cd 3d", "reference": "cadmium, in space group 194"}, "method": {"name": "r²SCAN without spin–orbit coupling, with a core electron taken out of one atom in a supercell of 64 atoms, and the valence electrons relaxed (ΔSCF). Our own script subtracts the reference crystal's result", "program": "VASP 6.6.1, with our DFT code and pydefect 0.10.1 for a charged supercell's images", "known_error": "In our tests on 31 lines of mostly covalent crystals with a gap and no oxygen or halogen, it missed the measured shifts by 0.3 eV on average, usually too high, and by about 0.9 in diamond, AlN and ZnS, while in ionic oxides most shifts were about 1 eV too high."}, "notes": ["The hole leaves the supercell charged. The screening part includes a correction of +0.26 eV for its periodic images, with the electrons' permittivity of 6.0 that our DFT code gives in r²SCAN.", "Counted from the valence band's top, as the known error's measurements of such crystals are too, a shift tells as much of that top as of the atom's charge. Counted from the Fermi level, as most spectra are, the line would lie higher by up to that top's real distance from the conduction band. The top is r²SCAN's, whose error differs between kinds of state, so a small shift between two crystals with unlike tops may be the functional's.", "If the valence band's top is mainly of the p states of Te, spin–orbit coupling would raise it, and the shift with it, by tenths of an eV.", "A positive shift is a higher binding energy than the reference's. The initial-state part is from the level's depth in the ground state, and the screening part is positive where the hole is screened less well than in the reference. Satellites, vibrations and surfaces are left out.", "The level's depth is from the crystal's own cell, and the screening part from two runs of the supercell with the same settings, with the hole and without. There the hole's atom is a species of its own, and the others may have softer PAW files.", "The reference was calculated at its measured structure.", "The remaining notes are on the crystal's structure and ground state.", "The gap in r²SCAN+rVV10 is typically 20 to 30% too narrow, by our tests.", "With spin–orbit coupling a gap in r²SCAN+rVV10 is usually too narrow, so it needn't be nearer the real one than the gap without."], "values": {"binding_energy_from_the_valence_band_top_eV": 404.43, "binding_energy_shift_eV": -0.77, "initial_state_part_eV": -1.69, "screening_part_eV": 0.93, "counted_from": "the valence band's top", "reference_counted_from": "the Fermi level"}, "structure": {"cell": {"a": 6.471, "c": 12.977}, "sites": [["Mg", "4a", 0, 0, 0], ["Cd", "4b", 0, 0, 0.5], ["Te", "8d", 0.2441, 0.25, 0.125]], "relaxed_in": "r²SCAN+rVV10", "starting_structure": "a calculated one from the Materials Project"}, "ground_state": {"method": "r²SCAN+rVV10", "program": "our DFT code", "energy_above_hull_meV_per_atom": 3, "magnetic_order": "none"}, "run_times": {"this_property": ["Our DFT code, r²SCAN DFPT permittivity and Born charges with their ground state (8 atoms, 75 k-points, further k-points of its own for the field's response): 35 s on 16 vCPUs (AMD EPYC).", "pydefect, image-charge correction: 2 s on 4 vCPUs (AMD EPYC).", "Its runs, timed or not, include those on its reference."]}}